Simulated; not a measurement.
{"formula": "BaSn2VF8", "space_group": "P-1", "property": "magnetic ground state among collinear orders", "method": {"name": "r²SCAN+U (U = 1 eV on V)", "program": "dft", "known_error": "On oxides and halides with a U in our tests, it told rightly whether a magnet has a net moment or is an antiferromagnet in 158 of 184, missed measured ordered moments by 0.3 μB on average, and gave an order to 10 of 11 that really have none. Its competing phases and elements may have used any of our builds. Put on one zero, their energies agreed within 0.13 meV per atom in nine of ten, but about one magnetic run in fifty ended in another state."}, "notes": ["The moments are spins alone, and a site's is that within a sphere whose radius is about 0.4 of its atom's shortest bond.", "The values with spin–orbit coupling rest on a further run, with no atom moved and the spins started along c. All the others leave it out.", "In our tests on five chlorides and bromides, the gap in r²SCAN with a U was up to 1.5 eV too narrow. We have tested no fluoride, whose gap may be several eV too narrow."], "caution": "Some of these results are doubtful; see the notes after them.", "structure": {"cell": {"a": 4.917, "b": 5.53, "c": 7.271, "alpha": 85.18, "beta": 91.17, "gamma": 84.99}, "sites": [["Ba", "1a", 0, 0, 0], ["Sn", "2i", 0.4878, 0.454, 0.7175], ["V", "1b", 0, 0, 0.5], ["F", "2i", 0.1307, 0.7343, 0.7212], ["F", "2i", 0.1537, 0.2547, 0.6653], ["F", "2i", 0.3159, 0.9301, 0.3205], ["F", "2i", 0.4365, 0.2759, 0.9789]], "relaxed_in": "r²SCAN+U (U = 1 eV on V)", "starting_structure": "a calculated one from the Alexandria database"}, "values": {"magnetic_order": "ferromagnetic", "kind_of_order_is_decided_in_this_method": false, "net_moment_μB_per_formula_unit": 3.0, "magnetisation_T": 0.18, "site_moments_μB": {"V": 2.27}, "with_spin_orbit": {"sizes_of_spin_moments_μB": {"V": 2.27}, "net_spin_moment_μB_per_formula_unit": 3.0}, "without_it_on_the_same_k_points": {"sizes_of_spin_moments_μB": {"V": 2.27}, "net_spin_moment_μB_per_formula_unit": 3.0}, "list_of_orders": [{"order": "spins opposed in none of the V–V pairs at 4.92 Å, none at 5.53 Å and all at 7.27 Å", "energy_meV_per_magnetic_atom": 0.0}, {"order": "parallel spins", "energy_meV_per_magnetic_atom": 0}, {"order": "spins opposed in none of the V–V pairs at 4.92 Å, all at 5.53 Å and all at 7.27 Å", "energy_meV_per_magnetic_atom": 0.1}, {"order": "spins opposed in all of the V–V pairs at 4.92 Å, none at 5.53 Å and all at 7.27 Å", "energy_meV_per_magnetic_atom": 0.1}]}, "ground_state": {"method": "r²SCAN+U", "program": "dft", "energy_above_hull_meV_per_atom": 88}, "notes_on_the_results": {"notes": ["By their coarse meshes of k-points, the list's energies can be several meV off.", "The lowest orders that were compared lie within 1 meV per magnetic atom of each other, so in this method the crystal would order only below about 10 K, if at all, unless other pairs of spins couple more strongly.", "The magnetic order is undecided, since the lowest states are too close to rank with confidence. One of them has opposed spins and no net moment, and the values are for another.", "This is the lowest state found from 13 collinear starts. The list's distances and energies, per V, are from rougher runs with fewer k-points, on the structure relaxed from parallel spins. With the full k-points, and relaxed only where that promised a gain, the best other state lies within 0.1 meV per V of it. The list leaves out further states, from +0.1 up."]}}